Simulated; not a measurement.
{"formula": "LaCu2SnN", "space_group": "Cmcm", "property": "Mössbauer parameters", "of": {"nucleus": "119Sn"}, "method": {"name": "r²SCAN", "program": "dft", "known_error": "In our tests its isomer shifts missed 27 measured ones by 0.12 mm/s on average, and its splittings were typically a quarter off, and too large for tin(II)."}, "notes": ["The parameters are for atoms at rest. Velocities are for the γ ray of 23.87 keV. The splitting has the sign of eQVzz, for the excited level's tabulated quadrupole moment Q of −132 mb (Stone, IAEA, INDC(NDS)-0833, 2021).", "The isomer shift is against CaSnO₃ or SnO₂, from the density at the nucleus by a straight line that is fitted to the measured shifts of 27 sites. How well it ranks similar crystals hasn't been tested.", "Spin–orbit coupling is left out, which can move the gradients at and beside Sn. In our tests it moved some heavy elements' by next to nothing, and Bi's in Bi₂Se₃ by over half."], "structure": {"cell": {"a": 3.691, "b": 13.65, "c": 6.978}, "sites": [["La", "4c", 0, 0.4638, 0.25], ["Cu", "8f", 0, 0.1387, 0.0676], ["Sn", "4c", 0, 0.7428, 0.25], ["N", "4a", 0, 0, 0]], "relaxed_in": "r²SCAN", "starting_structure": "a calculated one from the Alexandria database"}, "values": {"sites": {"Sn": {"isomer_shift_mm_per_s": 1.92, "quadrupole_splitting_mm_per_s": 1.76, "Vzz_1e21_V_per_m2": -21.2, "asymmetry": 0.06, "Vzz_axis": "along b"}}}, "ground_state": {"method": "r²SCAN", "program": "dft", "energy_above_hull_meV_per_atom": 70, "magnetic_order": "none"}, "notes_on_the_results": {"notes": ["By Löwdin's projections, Sn's valence shell holds 1.55 s and 3.11 p electrons, of which the p orbital along the axis of Vzz holds 1.22 electrons, and the two across it 0.95 each on average. These counts move charge from anions to cations, so they compare only between sites with like neighbours, and to about 0.03 electron. In our tests such counts followed large changes of a gradient, but not always those of about 10%. In a few test crystals an s electron was worth about +3.6 mm/s of shift, and a p electron −0.4."]}, "run_times": {"this_property": ["r²SCAN single point with electric field gradients, 2 runs (10 atoms): 21 s (1,080 k-points) and 43 s (2,160 k-points) on 16 vCPUs (AMD EPYC).", "r²SCAN single point (10 atoms, 540 k-points): 48 s on 4 vCPUs (AMD EPYC).", "Together these used 20 vCPU-minutes."]}}